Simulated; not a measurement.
{"film": "Rh", "face": "Rh(111)", "precursor": "Rh(CH2CHCH2)3", "co_reactants": ["(CH3)2NNH2"], "about": "A calculated cycle of thermal atomic layer deposition (ALD), in growth on one face of the film itself, so it says nothing of nucleation on another material. Its values are calculated, and use a measurement only where they say so. The precursor and the process may never have been tried, and volatility wasn't calculated. * marks an adsorbed species, (g) a gas and (s) a solid. Formulas show which atoms are joined, and no multiple bonds.", "caveat": "In rev-vdW-DF2's tests of this slab with Cl, CO and an adatom, a finer k-mesh than the energies' moved an energy of adsorption by up to 0.01 eV (0.6%), a wider cell (where the site was the same) by 0.04 eV (2.1%), and more held layers by 0.06 eV (3.0%), where the percentages are of those energies' mean size. The clean slab has no moment in rev-vdW-DF2, but r²SCAN+rVV10 has a magnetic state that is 3 meV an atom lower, which isn't used.", "series": ["Thermal ALD on Rh(111) with (CH3)2NNH2, in which the metal's precursor changes", "Thermal ALD on Rh(111) from Rh(CH2CHCH2)3, in which the co-reactant changes", "Thermal ALD from Rh(CH2CHCH2)3 and (CH3)2NNH2, in which the film or its face changes"], "conditions": "Rh(CH2CHCH2)3 at 10 Pa for 2 s, then (CH3)2NNH2 at 100 Pa for 10 s, each followed by 5 s in vacuum.", "method": {"slab": "The slab was cut from the crystal at rev-vdW-DF2's lattice (a = 3.811 Å), and is 6.6 Å thick, with its lowest 50% of atoms held.", "dft": "Plane-wave PAW DFT in our DFT code. Each adsorbed fragment and each step was calculated alone on a slab about 11 to 14 Å wide. Learned potentials proposed poses and paths, and rev-vdW-DF2 gave the structures and the adsorbates' harmonic vibrations. r²SCAN+rVV10, optB88-vdW and RPBE are single points on those. optB88-vdW is close kin to rev-vdW-DF2, so their agreement shows little. RPBE has no dispersion, and can leave a molecule unbound on those structures, which acts as a false barrier to its landing, so its kinetics means little for bulky precursors.", "network": "The steps were listed by rule: the loss of each ligand, the scissions of small fragments, chosen transfers of H and of ligands, and the ways to volatile products. A step outside that list may be faster. A metal complex or silane that any of our cycles doses is taken only in the pose in which it lands, even where a step makes it on the face. Some have a form that is lower by 0.2 to about 2 eV, so such a step can be far too slow. A larger ligand breaks down only by the one or two routes that a rough search with the learned potential PET-MAD found easiest, and takes H in one order. That choice matters: for one Ru precursor, adding other cycles' carbon fragments cut the growth 7 to 600 times, and the precursor's own deposition thousands of times.", "rates": "Harmonic transition-state theory, on the adsorbates' own modes less a saddle's lowest, with those under 50 cm⁻¹ raised to that, and ideal gases with their full entropy. There's no tunnelling, and equivalent paths count once. Diffusion and a molecule's landing in its adsorbed state are assumed to have no barrier. An atom joins or leaves a solid, with no barrier, as a bare adatom. On a flat face a lone one usually lies well above the solid, so the last ligand may leave more easily at a real step or island. A metal atom can also do so with one of the face's O, as at a kink, and in a further run with one halogen. Either can give etching, which may or may not be real. Where DFT's layers of a compound film's own elements, or of Al or Zn, gather into islands, atoms also pass straight between those and the solids, which can speed etching as well as growth, though a step's values are a lone adatom's. Other atoms first have to leave theirs.", "simulation": "Our own mean-field rate equations, with 15 sites a nm² and nothing fitted to measurements, ran from the clean face for up to 100 cycles. Residues can go on building up for thousands, so even a growth that isn't marked as still changing may later fall, or stop. By-products never return, one with a metal, Si or B but no C or H leaves no faster than its vapour pressure in that functional allows (where it isn't also a reactant, and the calculated solids and 100 Pa of O2 can make it up; RPBE's is often many powers of ten above the others', and can give false etching), and the face keeps its structure. In a cycle, residues stay on top and block the face, and a solid that their chemical potentials favour is only noted. The precursor was also run by itself, on the steps that all its cycles on this face share, and once more with its metal's carbides, nitrides, oxides and phosphides free to grow and one atomic layer of the film within reach. Any carbon of its own can also become graphite, with no barrier, in a third such run, and in no other. In those three its own O, and its N except on a nitride, are crowded as its other fragments are. No other solid has a surface of its own, so the model can miss the growth of an oxide that ends a real window. The cycles ended sooner only where they repeated exactly, or were very slow to integrate. Any others are marked as still changing if their deposit varied by over 5% plus 0.005 atoms a nm² in the last 30, unless they swing. A swing's mean can depend on the time steps. Bare foreign adatoms that are under 1e-20 a site name no solid, unless the face also holds islands of them, or bare carbon chains.", "crowding": "A fragment's binding weakens as in DFT's layers of it, or of one with the same two or more atoms other than H, and steeply beyond the densest, which a small cell can make too sharp for a large ligand. Any other, and NH3, is raised by the layer's spreading pressure times its van der Waals footprint, and if it's volatile by at most its binding. Any attraction in DFT's layers is left out, unless single atoms gather into islands. A gas with a calculated vapour pressure counts as volatile above 1e-4 Pa, a sharp switch that can itself start or stop the growth. Only this cycle's own layers lend their curves, so another cycle on this face may crowd the same fragment differently. A molecule that may lie on top of the layer takes almost no room, so one that evaporates slowly can pile up past a layer. A metal complex's saddle is raised as its reactants are, and any other by the mean of its two sides. There are no hydrogen bonds between unlike species, so NH3 and H2O are hindered too much. In 5678 of our rev-vdW-DF2 calculations of a fragment or a saddle in a layer of another, made after this rule was chosen, the mean rise was 0.52 eV, and 0.80 eV by this rule, whose mean error was 0.50 eV (77% of the rises' mean size). 40% of those layers were of O, CO, Cl or F, and 75% on pure metals. A full layer can jam, since a step's products need their whole size in it, which can give a false lack of growth. Growth can be very sensitive to those sizes: making one residue 7% smaller cut one cycle's a hundredfold, and giving fragments that differ only in H their own sizes, in place of one, moved some onsets by over 200 K, in several functionals alike. The model also assumes that H crowds only H, that bare metal atoms crowd only each other, that a co-reactant's own O, N, halogen, Si, B, Al or Zn species crowd only each other (but for O beside a halide or oxide precursor), and that all the rest crowd each other. In DFT's layers those groups do crowd each other. The assumption stands in for a real layer's defects and for reactions on top of it, so the groups' amounts can add up to more than a real face holds. One further run has a single group. Where a layer was calculated in two cells, and its lone fragment binds more strongly in the wider one than in the narrower, that gain is left out, as is any smaller repulsion."}, "checks_against_measurements": ["This model missed our pass mark against published processes (70% of each outcome right, and temperatures within 50 K, better than guessing their median and 75% in order). So did an earlier version, whose cases guided its changes. It ran at its own doses, on flat faces, and is fitted to no case, but wasn't built blind to any. Growth counted, self-limited or not, at any temperature that the paper tried, unless one foreign solid stayed favoured. The figures are rev-vdW-DF2's. Its new cases are too few for a pass. Of 6 processes that grew the metal, it grew it in 3, but all of those are just old cases with one more dose. In 6 that grew an oxide or a nitride, it grew no metal, but nothing else either. For 7 precursors, its temperatures of decomposition were a mean 219 K from the published ones (42% of the absolute temperature; +162 K with its sign), or 120 K (23%; +40 K) if their carbon can become graphite, against 85 K for guessing their median. Many of the published ones are only upper bounds, and one is disputed. On the old cases, which are no test of the changes, it grew the metal in 19 of the 24 that did (RPBE in 4, and rev-vdW-DF2 in 2 if every adsorbate crowds every other), and wrongly in 3 of the 11 that didn't. It was off by 78 K (16%; +58 K) in 18 lowest reported temperatures of growth, against 47 K for guessing, and by 267 K (50%; +255 K) in 8 of decomposition, or 126 K (24%; +37 K) with graphite, against 86 K. Temperatures outside 50 to 650 °C count as those ends, and without graphite 9 of the 15 precursors didn't decompose below 650 °C. Most of the processes that grew the metal burn the ligands of Ru, Rh or Ir, and none confirms the model's growth from a chloride, or of a silicide or an aluminide.", "Against the tabulated enthalpies of 26 whole reactions of 12 precursors (halides, carbonyls and RuO₄), for each molecule of precursor, the mean absolute error was 1.57 eV (47% of the mean size) in rev-vdW-DF2, 1.59 (47%) in r²SCAN+rVV10, 1.94 (57%) in optB88-vdW and 1.76 (52%) in RPBE. Every one was too far uphill in every method, so the methods' spread doesn't show this error. VASP repeated three of them in all but RPBE, and was a further 0.05 to 0.36 eV uphill (2% to 13% of the error). In rev-vdW-DF2, 93 differences between them of over 0.3 eV (5.1 on average) were 15% off, and 95% had the right sign. So rev-vdW-DF2 missed our pass mark (0.5 eV and 15%). For 3 that burn two precursors' ligands, the mean absolute error was 5.53 eV (8.9% of the mean size) in rev-vdW-DF2, 4.46 (7.1%) in r²SCAN+rVV10, 5.67 (9.1%) in optB88-vdW and 4.88 (7.8%) in RPBE. So rev-vdW-DF2 missed our pass mark (the same).", "Against 15 barriers of small molecules on Ru, Rh, Ir and NiAl, derived from measurements (three are those of functionals that match molecular beams, one of them RPBE), the mean absolute error was 0.41 eV (46% of the mean size) in rev-vdW-DF2, 0.50 (55%) in r²SCAN+rVV10, 0.35 (39%) in optB88-vdW and 0.16 (18%) in RPBE. On average rev-vdW-DF2 put the 7 from the gas 0.56 eV (77%) too low, the 5 splittings on the surface 0.29 eV (31%) too low and the 3 recombinations 0.28 eV (22%) too high. In rev-vdW-DF2, 29 differences between them of over 0.2 eV (0.87 on average) were 58% off, and 86% had the right sign. So rev-vdW-DF2 missed our pass mark (0.2 eV and 25%, with differences under 50% off and 85% right in sign). RPBE met it. Trends between faces are barely tested. No measured case had a halogen, a precursor or a large ligand, or was on Mo or a silicide.", "Against 9 binding energies of H, O and small molecules on Ru, Rh and Ir, derived from measurements, the mean absolute error was 0.33 eV (29% of the mean size) in rev-vdW-DF2, 0.49 (43%) in r²SCAN+rVV10, 0.33 (29%) in optB88-vdW and 0.29 (25%) in RPBE. In rev-vdW-DF2, all of them were too strong. RPBE's error is mostly that of NH₃ and two alkanes, which it binds too weakly or not at all. In rev-vdW-DF2, 7 differences between them of over 0.2 eV (0.61 on average) were 25% off, and 100% had the right sign. So rev-vdW-DF2 missed our pass mark (0.2 eV and 25%, with differences under 50% off and 85% right in sign). Trends between faces are barely tested. No measured case had a halogen, a precursor or a large ligand, or was on Mo or a compound."], "this_network": {"fragments": 64, "steps": {"with a saddle": 105, "with an estimated top": 1}, "layers": 12}, "how_steps_are_given": "Each functional's list is the reaction energy and the barrier (electronic, in eV), and log10 of the rate constant per second at 200, 300 and 400 °C. All are for the bare face, and count from reactants that lie apart, so crowding changes them. A rate is the constant times each reactant's coverage, and a landing's is for one site at its dose's pressure. The bonds and the prefactor are rev-vdW-DF2's, and the prefactor goes with the electronic barrier at 300 °C. The lists of fastest steps rank only scissions, chosen transfers and desorption, and not additions or most other reverse steps, which may be faster.", "cycle": {"simulation": "rev-vdW-DF2's at 300 °C", "outcome": "self-limited growth, with solid C favoured", "its last cycle's balance for each Rh atom, to two figures, without traces but with side reactions, which an endless supply of gas can make huge": "Rh(CH2CHCH2)3(g) + 17000 (CH3)2NNH2(g) → Rh(s) + 210 CH3NCH2(g) + 0.17 C2H4(g) + 0.12 CH2NH(g) + 0.35 C2H2(g) + 34000 HCN(g) + 50000 H2(g) + 3.4 N2(g) + 200 NH3(g)", "route": "One closed route along that cycle's net flows, for one unit of Rh. Others run beside it, so its net reaction needn't be the balance.", "net": {"reaction": "Rh(CH2CHCH2)3(g) + 9 (CH3)2NNH2(g) → Rh(s) + 9 CH3NCH2(g) + 9 HCN(g) + 33/2 H2(g)", "electronic energy, and free energy at 200, 300 and 400 °C with each gas at 1 bar, in eV": {"rev-vdW-DF2": [15.89, -5.51, -9.02, -12.57], "r²SCAN+rVV10": [18.43, -2.97, -6.47, -10.03], "optB88-vdW": [14.55, -6.86, -10.36, -13.91], "RPBE": [11.97, -9.44, -12.94, -16.49]}, "agreement": "The functionals agree on the sign at 300 °C, where they differ by up to 6.47 eV, or 67% of its mean size.", "by_other_methods": {"about": "Enthalpy at 298 K, partly from measurement. The gases and the solid's free atoms are in each method, in Gaussians, with rev-vdW-DF2's vibrations. The atoms condense by their elements' measured enthalpies of sublimation (CRC Handbook, 2000), and a compound forms from its elements in rev-vdW-DF2. It has no spin–orbit coupling, whose lowering of a heavy atom would put deposition further downhill. No rate or simulation uses it. Against the tabulated enthalpies of 12 reductions of gaseous halides and oxides by H₂, the mean absolute error was 0.46 eV (20% of the mean size) in ωB97M-V, 0.55 (23%) in ωB97M(2) and 0.35 (15%) in CCSD(T). So ωB97M-V missed our pass mark (0.5 eV and 15%). On the 26 reactions by which the slabs' methods were checked, the mean absolute error was 0.72 eV (21% of the mean size) in ωB97M-V, 0.85 (25%) in ωB97M(2) and 0.32 (9.4%) in CCSD(T). On the 3 that burn ligands, the mean absolute error was 1.68 eV (2.7% of the mean size) in ωB97M-V, 1.68 (2.7%) in ωB97M(2) and 0.32 (2.1%) in CCSD(T) (on the 1 that gave a value). No scored case had Rh or Ir.", "enthalpy_at_25_°C_eV": {"CCSD(T)": 9.48, "ωB97M-V": 10.89, "ωB97M(2)": 10.74}}}, "doses": [{"dose": "Rh(CH2CHCH2)3", "sum": "Rh(CH2CHCH2)3(g) → Rh(s) + 3 CCHC* + 6 H2(g)", "steps": [{"step": "Rh(CH2CHCH2)3(g) → Rh(CH2CHCH2)3*", "rev-vdW-DF2": [-2.86, 0.0, 3.7, 3.7, 3.7], "r²SCAN+rVV10": [-3.39, 0.0, 3.7, 3.7, 3.7], "optB88-vdW": [-2.84, 0.0, 3.7, 3.7, 3.7], "RPBE": [-0.22, 0.0, 0.7, 0.2, -0.1]}, {"step": "Rh(CH2CHCH2)3* → Rh(CH2CHCH2)2* + CH2CHCH2*", "rev-vdW-DF2": [-0.93, 0.0, 13.0, 13.1, 13.1], "r²SCAN+rVV10": [-1.04, 0.0, 13.0, 13.1, 13.1], "optB88-vdW": [-0.96, 0.02, 13.0, 13.1, 13.1], "RPBE": [-1.23, 0.0, 13.0, 13.1, 13.1], "bonds_at_the_saddle": "Rh–C 2.63 Å", "log10_prefactor": 13.1}, {"step": "Rh(CH2CHCH2)2* → Rh(CH2CHCH2)(CH2CHCH)* + H*", "rev-vdW-DF2": [-0.5, 0.34, 9.9, 10.4, 10.7], "r²SCAN+rVV10": [-0.62, 0.27, 10.7, 11.0, 11.3], "optB88-vdW": [-0.41, 0.45, 8.8, 9.4, 9.9], "RPBE": [-0.34, 0.49, 8.4, 9.1, 9.6], "bonds_at_the_saddle": "C–H 1.39 Å", "log10_prefactor": 13.4}, {"step": "Rh(CH2CHCH2)(CH2CHCH)* → Rh(CH2CHCH2)* + CH2CHCH*", "rev-vdW-DF2": [0.38, 0.4, 9.1, 9.8, 10.4], "r²SCAN+rVV10": [0.45, 0.46, 8.5, 9.4, 10.0], "optB88-vdW": [0.4, 0.43, 8.8, 9.6, 10.2], "RPBE": [0.1, 0.2, 11.3, 11.6, 11.9], "bonds_at_the_saddle": "Rh–C 3.12 Å", "log10_prefactor": 13.4}, {"step": "Rh(CH2CHCH2)* → Rh* + CH2CHCH2*", "rev-vdW-DF2": [0.16, 0.38, 8.5, 9.1, 9.5], "r²SCAN+rVV10": [0.1, 0.34, 9.0, 9.5, 9.8], "optB88-vdW": [0.17, 0.41, 8.1, 8.8, 9.2], "RPBE": [0.56, 0.82, 3.8, 5.2, 6.2], "bonds_at_the_saddle": "Rh–C 2.18 Å", "log10_prefactor": 12.4}, {"step": "CH2CHCH2* → CH2CHCH* + H*", "times": "2", "rev-vdW-DF2": [0.06, 0.53, 8.2, 9.0, 9.5], "r²SCAN+rVV10": [0.0, 0.5, 8.6, 9.3, 9.8], "optB88-vdW": [0.17, 0.66, 6.9, 7.9, 8.6], "RPBE": [0.19, 0.68, 6.7, 7.7, 8.4], "bonds_at_the_saddle": "C–H 1.60 Å", "log10_prefactor": 13.7}, {"step": "CH2CHCH* → CH2CHC* + H*", "times": "3", "rev-vdW-DF2": [-0.22, 0.32, 10.7, 11.1, 11.4], "r²SCAN+rVV10": [-0.28, 0.3, 10.9, 11.3, 11.5], "optB88-vdW": [-0.15, 0.4, 9.9, 10.4, 10.8], "RPBE": [-0.17, 0.38, 10.1, 10.6, 11.0], "bonds_at_the_saddle": "C–H 1.57 Å", "log10_prefactor": 13.9}, {"step": "CH2CHC* → CHCHC* + H*", "times": "3", "rev-vdW-DF2": [0.02, 0.55, 8.4, 9.2, 9.8], "r²SCAN+rVV10": [-0.09, 0.49, 9.1, 9.8, 10.3], "optB88-vdW": [0.13, 0.66, 7.2, 8.2, 9.0], "RPBE": [0.15, 0.68, 7.0, 8.1, 8.9], "bonds_at_the_saddle": "C–H 1.58 Å", "log10_prefactor": 14.1}, {"step": "CHCHC* → CCHC* + H*", "times": "3", "rev-vdW-DF2": [0.23, 0.75, 6.4, 7.6, 8.4], "r²SCAN+rVV10": [0.19, 0.75, 6.4, 7.6, 8.4], "optB88-vdW": [0.32, 0.84, 5.5, 6.8, 7.8], "RPBE": [0.29, 0.81, 5.8, 7.1, 8.0], "bonds_at_the_saddle": "C–H 1.63 Å", "log10_prefactor": 14.2}, {"step": "2 H* → H2*, with no saddle by assumption", "times": "6", "note": "Many starts of H2* fell apart as they relaxed on the learned potential PET-MAD, so the simulation lets it split and rejoin with no saddle, beside any path that has one. DFT didn't test that.", "reaction_energy_eV": {"rev-vdW-DF2": 0.57, "r²SCAN+rVV10": 0.62, "optB88-vdW": 0.53, "RPBE": 0.53}}, {"step": "H2* → H2(g)", "times": "6", "rev-vdW-DF2": [0.47, 0.47, 9.4, 10.2, 10.7], "r²SCAN+rVV10": [0.65, 0.65, 7.4, 8.6, 9.3], "optB88-vdW": [0.39, 0.39, 10.3, 10.9, 11.3], "RPBE": [0.22, 0.22, 12.0, 12.3, 12.6], "log10_prefactor": 14.3}, {"step": "Rh* → Rh(s)", "reaction_energy_eV": {"rev-vdW-DF2": -1.55, "r²SCAN+rVV10": -1.62, "optB88-vdW": -1.47, "RPBE": -1.36}}]}, {"dose": "(CH3)2NNH2", "sum": "9 (CH3)2NNH2(g) + 3 CCHC* → 9 CH3NCH2(g) + 9 HCN(g) + 21/2 H2(g)", "steps": [{"step": "(CH3)2NNH2(g) → (CH3)2NNH2*", "times": "9", "rev-vdW-DF2": [-1.7, 0.0, 5.0, 5.0, 4.9], "r²SCAN+rVV10": [-1.99, 0.0, 5.0, 5.0, 4.9], "optB88-vdW": [-1.72, 0.0, 5.0, 5.0, 4.9], "RPBE": [-0.36, 0.0, 3.1, 2.7, 2.4]}, {"step": "(CH3)2NNH2* → N(CH3)2* + NH2*", "times": "9", "rev-vdW-DF2": [-1.04, 0.38, 10.2, 10.8, 11.2], "r²SCAN+rVV10": [-1.17, 0.48, 9.1, 9.9, 10.4], "optB88-vdW": [-1.04, 0.33, 10.8, 11.3, 11.6], "RPBE": [-0.96, 0.33, 10.8, 11.3, 11.6], "bonds_at_the_saddle": "N–N 2.12 Å", "log10_prefactor": 14.1}, {"step": "N(CH3)2* → CH3NCH2* + H*", "times": "9", "rev-vdW-DF2": [-0.31, 0.45, 9.2, 9.8, 10.3], "r²SCAN+rVV10": [-0.35, 0.46, 9.1, 9.8, 10.3], "optB88-vdW": [-0.24, 0.54, 8.2, 9.1, 9.7], "RPBE": [-0.22, 0.53, 8.4, 9.2, 9.8], "bonds_at_the_saddle": "C–H 1.47 Å", "log10_prefactor": 13.8}, {"step": "CH3NCH2* → CH3NCH2(g)", "times": "9", "rev-vdW-DF2": [1.77, 1.77, -0.2, 2.9, 5.1], "r²SCAN+rVV10": [2.03, 2.03, -3.0, 0.6, 3.2], "optB88-vdW": [1.73, 1.73, 0.3, 3.3, 5.5], "RPBE": [0.65, 0.65, 11.7, 12.7, 13.1], "log10_prefactor": 18.5}, {"step": "CCHC* → CHC* + C*", "times": "3", "rev-vdW-DF2": [-0.02, 1.13, 2.1, 4.2, 5.6], "r²SCAN+rVV10": [-0.18, 1.13, 2.2, 4.2, 5.6], "optB88-vdW": [0.04, 1.13, 2.2, 4.2, 5.6], "RPBE": [0.07, 1.18, 1.6, 3.7, 5.2], "bonds_at_the_saddle": "C–C 2.15 Å", "log10_prefactor": 14.1}, {"step": "NH2* → NH* + H*", "times": "9", "rev-vdW-DF2": [-0.28, 0.91, 5.2, 6.6, 7.6], "r²SCAN+rVV10": [-0.34, 0.91, 5.1, 6.5, 7.6], "optB88-vdW": [-0.22, 0.98, 4.4, 6.0, 7.1], "RPBE": [-0.19, 1.01, 4.0, 5.7, 6.8], "bonds_at_the_saddle": "N–H 1.41 Å", "log10_prefactor": 14.6}, {"step": "NH* → H* + N*", "times": "9", "rev-vdW-DF2": [0.08, 1.17, 2.4, 4.3, 5.7], "r²SCAN+rVV10": [-0.01, 1.18, 2.2, 4.2, 5.6], "optB88-vdW": [0.15, 1.23, 1.8, 3.8, 5.3], "RPBE": [0.13, 1.2, 2.0, 4.0, 5.4], "bonds_at_the_saddle": "N–H 1.46 Å", "log10_prefactor": 14.6}, {"step": "CHC* + H* → C2H2*", "times": "3", "rev-vdW-DF2": [-0.27, 0.7, 6.0, 7.3, 8.3], "r²SCAN+rVV10": [-0.17, 0.75, 5.4, 6.8, 7.8], "optB88-vdW": [-0.4, 0.7, 6.0, 7.3, 8.3], "RPBE": [-0.39, 0.7, 6.0, 7.3, 8.2], "bonds_at_the_saddle": "C–H 1.61 Å", "log10_prefactor": 13.5}, {"step": "C2H2* → 2 CH*", "times": "3", "rev-vdW-DF2": [-0.46, 0.68, 6.0, 7.1, 8.0], "r²SCAN+rVV10": [-0.57, 0.65, 6.3, 7.4, 8.2], "optB88-vdW": [-0.4, 0.73, 5.4, 6.7, 7.6], "RPBE": [-0.4, 0.72, 5.5, 6.8, 7.7], "bonds_at_the_saddle": "C–C 2.31 Å", "log10_prefactor": 13.1}, {"step": "CH* + N* → HCN*", "times": "6", "rev-vdW-DF2": [0.73, 1.59, -3.6, -0.6, 1.5], "r²SCAN+rVV10": [0.85, 1.72, -5.0, -1.8, 0.5], "optB88-vdW": [0.66, 1.6, -3.7, -0.7, 1.4], "RPBE": [0.63, 1.56, -3.2, -0.3, 1.7], "bonds_at_the_saddle": "C–N 1.80 Å", "log10_prefactor": 13.4}, {"step": "C* + N* → CN*", "times": "3", "rev-vdW-DF2": [0.47, 1.88, -6.2, -2.8, -0.4], "r²SCAN+rVV10": [0.58, 2.05, -8.1, -4.3, -1.6], "optB88-vdW": [0.36, 1.87, -6.2, -2.8, -0.3], "RPBE": [0.3, 1.81, -5.5, -2.2, 0.2], "bonds_at_the_saddle": "C–N 1.84 Å", "log10_prefactor": 13.7}, {"step": "CN* + H* → HCN*", "times": "3", "rev-vdW-DF2": [-0.02, 0.82, 4.6, 6.1, 7.2], "r²SCAN+rVV10": [0.11, 0.87, 4.0, 5.6, 6.8], "optB88-vdW": [-0.05, 0.84, 4.4, 5.9, 7.0], "RPBE": [-0.04, 0.81, 4.6, 6.1, 7.2], "bonds_at_the_saddle": "C–H 1.44 Å", "log10_prefactor": 13.3}, {"step": "HCN* → HCN(g)", "times": "9", "rev-vdW-DF2": [1.53, 1.53, 0.9, 3.6, 5.5], "r²SCAN+rVV10": [1.79, 1.79, -1.9, 1.4, 3.6], "optB88-vdW": [1.42, 1.42, 2.1, 4.7, 6.4], "RPBE": [0.79, 0.79, 8.8, 10.2, 11.1], "log10_prefactor": 17.1}, {"step": "2 H* → H2*", "times": "21/2", "rev-vdW-DF2": [0.57, 0.59, 7.6, 8.9, 9.8], "r²SCAN+rVV10": [0.62, 0.63, 7.1, 8.5, 9.4], "optB88-vdW": [0.53, 0.57, 8.1, 9.3, 10.1], "RPBE": [0.53, 0.55, 8.1, 9.3, 10.1], "bonds_at_the_saddle": "H–H 1.17 Å", "log10_prefactor": 14.1}, {"step": "H2* → H2(g)", "times": "21/2", "values": "as above"}]}]}, "competing_reactions": {"fastest_steps_of_each_reactant_and_ligand": {"Rh(CH2CHCH2)3*": [{"step": "Rh(CH2CHCH2)3* → Rh(CH2CHCH2)2* + CH2CHCH2*", "values": "as above"}, {"step": "Rh(CH2CHCH2)3* → Rh(CH2CHCH2)2(CH2CHCH)* + H*", "rev-vdW-DF2": [-0.78, 0.2, 11.9, 12.2, 12.3], "r²SCAN+rVV10": [-0.87, 0.2, 11.9, 12.1, 12.3], "optB88-vdW": [-0.7, 0.23, 11.5, 11.8, 12.0], "RPBE": [-0.73, 0.22, 11.7, 12.0, 12.2], "bonds_at_the_saddle": "C–H 1.56 Å", "log10_prefactor": 13.9}, {"step": "Rh(CH2CHCH2)3* + H* → Rh(CH2CHCH2)2* + CH3CHCH2*", "note": "Its top isn't a converged saddle, but is held where a learned potential's was.", "rev-vdW-DF2": [-0.54, 0.28, 11.2, 11.8, 12.2], "r²SCAN+rVV10": [-0.57, 0.31, 10.8, 11.5, 12.0], "optB88-vdW": [-0.65, 0.24, 11.6, 12.2, 12.6], "RPBE": [-1.05, 0.05, 13.0, 13.1, 13.1], "log10_prefactor": 14.3}, {"step": "Rh(CH2CHCH2)3* → Rh(CH2CHCH2)3(g)", "rev-vdW-DF2": [2.86, 2.86, -12.1, -6.6, -2.8], "r²SCAN+rVV10": [3.39, 3.39, -17.6, -11.2, -6.8], "optB88-vdW": [2.84, 2.84, -11.9, -6.5, -2.7], "RPBE": [0.22, 0.22, 13.0, 13.1, 13.1], "log10_prefactor": 18.5}], "(CH3)2NNH2*": [{"step": "(CH3)2NNH2* → N(CH3)2* + NH2*", "values": "as above"}, {"step": "(CH3)2NNH2* → CH3N(CH2)NH2* + H*", "rev-vdW-DF2": [-0.27, 0.7, 6.5, 7.6, 8.3], "r²SCAN+rVV10": [-0.35, 0.67, 6.8, 7.8, 8.5], "optB88-vdW": [-0.17, 0.81, 5.3, 6.6, 7.5], "RPBE": [-0.1, 0.85, 4.9, 6.2, 7.2], "bonds_at_the_saddle": "C–H 1.45 Å", "log10_prefactor": 13.7}, {"step": "(CH3)2NNH2* → (CH3)2NNH2(g)", "rev-vdW-DF2": [1.7, 1.7, 0.6, 3.6, 5.6], "r²SCAN+rVV10": [1.99, 1.99, -2.4, 1.1, 3.5], "optB88-vdW": [1.72, 1.72, 0.4, 3.4, 5.5], "RPBE": [0.36, 0.36, 13.0, 13.1, 13.1], "log10_prefactor": 18.5}], "CH2CHCH2*": [{"step": "CH2CHCH2* → CH2CHCH* + H*", "values": "as above"}]}, "the_precursor_alone": {"about": "One dose and purge of the precursor on the clean face at 400 °C, in rev-vdW-DF2's simulation.", "gases_given_off_less_taken_up_per_nm2": {"H2(g)": 9.4, "C2H2(g)": 1.9, "Rh(CH2CHCH2)3(g)": -1.7}, "left_on_each_nm2": {"CCHC*": 3.6, "C2*": 0.53, "C*": 0.11}, "one_of_its_routes": "Rh(CH2CHCH2)3(g) → Rh(s) + 3 CCHC* + 6 H2(g)", "steps": [{"step": "Rh(CH2CHCH2)3(g) → Rh(CH2CHCH2)3*", "values": "as above"}, {"step": "Rh(CH2CHCH2)3* → Rh(CH2CHCH2)2* + CH2CHCH2*", "values": "as above"}, {"step": "Rh(CH2CHCH2)2* → Rh(CH2CHCH2)(CH2CHCH)* + H*", "values": "as above"}, {"step": "Rh(CH2CHCH2)(CH2CHCH)* → Rh(CH2CHCH2)* + CH2CHCH*", "values": "as above"}, {"step": "Rh(CH2CHCH2)* → Rh* + CH2CHCH2*", "values": "as above"}, {"step": "CH2CHCH2* → CH2CHCH* + H*", "times": "2", "values": "as above"}, {"step": "CH2CHCH* → CH2CHC* + H*", "times": "3", "values": "as above"}, {"step": "CH2CHC* → CHCHC* + H*", "times": "3", "values": "as above"}, {"step": "CHCHC* → CCHC* + H*", "times": "3", "values": "as above"}, {"step": "2 H* → H2*, with no saddle by assumption", "times": "6", "values": "as above"}, {"step": "H2* → H2(g)", "times": "6", "values": "as above"}, {"step": "Rh* → Rh(s)", "values": "as above"}]}, "by_thermodynamics": {"about": "Each reactant's most favourable overall reaction by itself or with the film, whatever its rate, among the calculated solids and this network's gases, by rev-vdW-DF2's free energy at 300 °C.", "Rh(CH2CHCH2)3": {"reaction": "Rh(CH2CHCH2)3(g) → Rh(s) + 21/4 C(s) + 15/4 CH4(g)", "electronic energy, and free energy at 200, 300 and 400 °C with each gas at 1 bar, in eV": {"rev-vdW-DF2": [-5.27, -6.95, -7.27, -7.58], "r²SCAN+rVV10": [-5.4, -7.09, -7.41, -7.71], "optB88-vdW": [-5.31, -6.99, -7.31, -7.62], "RPBE": [-4.77, -6.46, -6.78, -7.08]}, "agreement": "The functionals agree on the sign at 300 °C, where they differ by up to 0.63 eV, or 9% of its mean size."}, "(CH3)2NNH2": {"reaction": "(CH3)2NNH2(g) → N2(g) + 2 CH4(g)", "electronic energy, and free energy at 200, 300 and 400 °C with each gas at 1 bar, in eV": {"rev-vdW-DF2": [-1.71, -3.26, -3.54, -3.81], "r²SCAN+rVV10": [-1.76, -3.32, -3.59, -3.87], "optB88-vdW": [-1.83, -3.38, -3.66, -3.94], "RPBE": [-2.3, -3.86, -4.13, -4.41]}, "agreement": "The functionals agree on the sign at 300 °C, where they differ by up to 0.59 eV, or 16% of its mean size."}}, "decomposition_in_the_gas": {"method": "Single points in Gaussian bases in our DFT code, on PBE0-D3(BJ) structures, for the single steps that a search with the learned potential OrbMol-v2 found likeliest. Saddles have transition-state theory's rates, and bonds that break without one a ceiling, from rejoining at every collision. The rates are for 10 Pa of the vapour in 100 Pa of N2, and are forward ones alone, so less is lost where the products rejoin. Surfaces, chains and routes of several steps aren't counted, and can be far faster. Against 5 measured rates of silanes' and aluminium alkyls' eliminations at high pressure, the rates were off by a mean factor of 18.1 in ωB97M-V, 19.8 in PBE0-D3(BJ) and 86.0 in r²SCAN-D4. As free-energy barriers, in ωB97M-V, 8 differences between them of over 0.2 eV (0.68 on average) were 29% off, and 100% had the right sign. So ωB97M-V missed our pass mark (tenfold, with differences under 50% off and 85% right in sign). No transition metal's rate was checked, nor the slowing at low pressure. These rates aren't in the simulation.", "Rh(CH2CHCH2)3": {"fastest_at_400_°C": "Rh(CH2CHCH2)3 → Rh(CH2CHCH2)2 + CH2CHCH2", "doubts": ["Some of these results are doubtful; see the notes after them."], "log10 of a ceiling on the calculated channels' forward rate per second at 200, 300 and 400 °C": {"ωB97M-V": [-1.8, 1.6, 3.9], "PBE0-D3(BJ)": [-2.3, 1.6, 4.2], "r²SCAN-D4": [-3.0, 1.0, 3.7], "ωB97M(2)": [-7.4, -2.7, 0.6], "CCSD(T)": [-5.3, -1.0, 2.1]}, "notes_on_the_results": {"doubts": ["The total lacks Rh(CH2CHCH2)3 → RhH(CH2CHCH2)2 + CH2CCH2, which has no rate but may be faster.", "ωB97M-V's energy of Rh(CH2CHCH2)3 → Rh(CH2CHCH2)2 + CH2CHCH2 is 34 kJ/mol below CCSD(T)'s 261 (both electronic), so the main value is unsure.", "The energy of Rh(CH2CHCH2)3 → Rh(CH2CHCH2)2 + CH2CHCH2 by ωB97M(2) lies 51 kJ/mol outside the other functionals' 221 to 227 (all electronic). Either side may be wrong."]}}, "(CH3)2NNH2": {"fastest_at_400_°C": "(CH3)2NNH2 → N(CH3)2 + NH2", "log10 of a ceiling on the calculated channels' forward rate per second at 200, 300 and 400 °C": {"ωB97M-V": [-9.6, -4.9, -1.7], "PBE0-D3(BJ)": [-8.5, -4.0, -1.1], "r²SCAN-D4": [-6.3, -2.5, 0.1], "ωB97M(2)": [-10.2, -5.3, -2.0], "CCSD(T)": [-9.4, -4.7, -1.6]}}}}, "simulated_growth": {"about": "Simulated every 25 °C. Growth is the metal's atoms a nm² in the last cycle, and counts from 0.15. It's unlimited, as in chemical vapour deposition, if it's over 30 or if a dose of the precursor by itself still deposits over a quarter as much after 200 to 1,900 s of it, on the shared steps, which lack any traps or routes that this cycle's add. That deposit may then still be changing, by tenfold or more. What one reactant deposits otherwise is named at about that share, and etching is a net loss of the metal. Such rates assume an endless supply of gas. Self-limited growth needn't be saturated, since the cycle may clear the residues that stop a reactant by itself. A window is where growth is self-limited, the metal's share of the deposit is within 9 at.% of the film's, the precursor doesn't go on depositing with its residues, and no foreign solid is named. One is named only if it's favoured at the end of every dose (in unlimited growth, of the precursor's), among the elements and the incomplete set of compounds, nearly all binary, that were calculated. The face also has to hold over one atom a nm² of each of its foreign elements, even if only in whole ligands, so a solid may be favoured within a window too. Of several, the one that gains most for each of its atoms is named, though another may be more stable. Where the cycles swing, and no solid passes that test in all of them, one that passes it in over half of them is named. Wherever growth passed those tests as self-limited, up to five cycles were also run with the precursor's dose 100 times as long, and likewise with that of any co-reactant with Al or Zn. The precursor's part of a deposit is its metal, and that co-reactant's is all the rest. Unless that part was then under 4.5 atoms a nm², or under 7.5 times the usual growth, whole runs followed with the dose 10 and 100 times as long, and one that swings gives its mean. A rise from one length to the next is steep if each usual dose's length adds over 0.15 atoms a nm², and over a quarter of the usual growth. Growth doesn't count as self-limited where that part passes 45 atoms a nm² (80 for the precursor on a metal, with a co-reactant of Si or B, or with one of Al or Zn where the precursor alone deposits under 0.15) with or after a steep rise, even if it then levels off. Where the hundredfold dose gave under 45, but over 13.5 and over 22.5 times the usual growth, a dose 1,000 times as long was run too, which counts only if its own rise is steep. All those runs start from the clean face, which a longer dose can poison sooner, so a rise can be missed. The amounts are given up to 400 °C, and not for the further runs. All four functionals put every checked deposition from a halide, a carbonyl or RuO4 too far uphill, by about half of its enthalpy's mean size, so a lack of growth, or etching, may be false even where they agree.", "doubt": "As the precursor lands, a ligand already lets go of much of its hold on the metal, so its binding includes that, and its first barriers aren't those of the whole molecule. Whether a search finds such a form is partly chance, and can make similar precursors' binding differ by over 2 eV. The precursor's carbon has no sink in the model's main runs, so any that stays shuts the face, and limits the growth by assumption. A lack of deposition by the precursor alone, or a window's upper end, is therefore no sign that it's stable. In the other limit, if its carbon can also become graphite with no barrier, which may be too easy, the precursor alone first goes on depositing at 175 °C in rev-vdW-DF2. Only bare C atoms and chains become graphite, so any other fragments can jam the face, and delay that by over 100 K. At 200 °C in rev-vdW-DF2; 275 °C in r²SCAN+rVV10; 300 °C in RPBE the cycles don't settle, but swing, and their mean is given. Such swings need the model's uniform layer, and may not be real. Whether rev-vdW-DF2 has a window rests on which adsorbates are assumed to crowd each other.", "rev-vdW-DF2": {"outcomes": {"50 to 200 °C": "no growth of Rh, with solid C favoured", "225 to 375 °C": "self-limited growth, with solid C favoured", "400 to 650 °C": "unlimited growth, with solid C favoured"}, "°C": [100, 150, 200, 250, 300, 350, 400], "Rh in a cycle": [0, 0.011, 0.12, 0.46, 0.58, 0.77, 1.2], "Rh from the precursor alone, with no sink for its carbon": [0, 0, 0, 0, 0.0053, 0.045, 0.34], "Rh from the precursor alone, if its residues can form solids, and its carbon graphite, with no barrier": [0, 0, 1.4, 2.3, 20, 260, 140000], "atoms a nm² in a cycle with longer doses of Rh(CH2CHCH2)3": {"350 °C": {"times as long": [1, 10, 100], "Rh": [0.77, 1.3, 6.1]}, "375 °C": {"times as long": [1, 10, 100], "Rh": [0.91, 2.3, 16]}}, "where_the_layer_swings_from_cycle_to_cycle_so_that_the_last_ones'_mean_is_given": "200 °C", "C left in broken ligands by its first dose": [12, 12, 12, 12, 12, 12, 12], "at_200_°C_where_the_cycles_give_no_growth": {"left_on_each_nm2": {"N*": 5.6, "CCHC*": 3.4, "CH*": 0.59, "C*": 0.23}}}, "r²SCAN+rVV10": {"outcomes": {"50 to 250 °C": "no growth of Rh, with solid C favoured", "275 to 400 °C": "self-limited growth, with solid C favoured", "425 °C": "growth, with solid C favoured; the deposit rises steeply with a longer dose of Rh(CH2CHCH2)3, to several layers", "450 to 650 °C": "unlimited growth, with solid C favoured"}, "°C": [100, 150, 200, 250, 300, 350, 400], "Rh in a cycle": [0, 0, 0, 0.063, 0.42, 0.6, 0.83], "Rh from the precursor alone, with no sink for its carbon": [0, 0, 0, 0, 0, 0.01, 0.074], "Rh from the precursor alone, if its residues can form solids, and its carbon graphite, with no barrier": [0, 0, 1.4, 1.6, 7.0, 75, 140000], "atoms a nm² in a cycle with longer doses of Rh(CH2CHCH2)3": {"400 °C": {"times as long": [1, 10, 100], "Rh": [0.83, 1.7, 10]}}, "where_the_layer_swings_from_cycle_to_cycle_so_that_the_last_ones'_mean_is_given": "275 °C", "C left in broken ligands by its first dose": [12, 12, 12, 12, 12, 12, 12], "at_250_°C_where_the_cycles_give_no_growth": {"left_on_each_nm2": {"N*": 6.3, "CCHC*": 3.7, "C*": 0.28, "CH*": 0.13}}}, "optB88-vdW": {"outcomes": {"50 to 150 °C": "no growth of Rh, with solid C favoured", "175 °C": "self-limited growth, with solid C favoured", "200 °C": "no growth of Rh, with solid C favoured", "225 to 275 °C": "self-limited growth, with solid C favoured", "300 to 650 °C": "unlimited growth, with solid C favoured"}, "°C": [100, 150, 200, 250, 300, 350, 400], "Rh in a cycle": [0, 0.079, 0.15, 0.56, 1.2, 3.7, 6.6], "Rh from the precursor alone, with no sink for its carbon": [0, 0, 0, 0.029, 0.4, 2.7, 5.5], "Rh from the precursor alone, if its residues can form solids, and its carbon graphite, with no barrier": [0, 0.0058, 1.4, 3.6, 43, 470, 140000], "atoms a nm² in a cycle with longer doses of Rh(CH2CHCH2)3": {"275 °C": {"times as long": [1, 10, 100], "Rh": [0.8, 1.9, 13]}}, "C left in broken ligands by its first dose": [12, 12, 12, 12, 12, 12, 12], "at_150_°C_where_the_cycles_give_no_growth": {"left_on_each_nm2": {"N*": 7.5, "CCHC*": 3.2, "CH*": 0.73, "CHCHC*": 0.32}, "most_limiting_step": "CH* + N* → HCN*, in the dose and purge of (CH3)2NNH2. Its barrier on the bare face is 1.60 eV. Made ten times faster both ways, it raises the growth a few cycles later from 0.079 to 0.15, the most of 37 tried that pile up no residue. Over the last 20 of 200 more cycles the mean growth is 0.15 with that haste, and 0.079 without."}}, "RPBE": {"outcomes": {"50 to 300 °C": "no growth of Rh, with solid C favoured", "325 to 650 °C": "self-limited growth"}, "°C": [100, 150, 200, 250, 300, 350, 400], "Rh in a cycle": [0, 0, 0, 0.006, 0.051, 0.56, 0.57], "Rh from the precursor alone, with no sink for its carbon": [0, 0, 0, 0, 0, 0.011, 0.046], "Rh from the precursor alone, if its residues can form solids, and its carbon graphite, with no barrier": [0, 1.1, 20, 34, 22, 16, 11], "atoms a nm² in a cycle with longer doses of Rh(CH2CHCH2)3": {"400 °C": {"times as long": [1, 10, 100], "Rh": [0.57, 0.86, 4.8]}}, "where_the_layer_swings_from_cycle_to_cycle_so_that_the_last_ones'_mean_is_given": "300 °C", "C left in broken ligands by its first dose": [9.2, 7.8, 5.4, 4.3, 4.0, 3.9, 3.8], "at_300_°C_where_the_cycles_give_no_growth": {"left_on_each_nm2": {"C*": 2.3, "N*": 1.6, "CCHC*": 1.2, "C2*": 0.38}}}, "rev-vdW-DF2, if every adsorbate crowds every other": {"50 to 225 °C": "no growth of Rh, with solid C favoured", "250 to 450 °C": "self-limited growth", "475 to 650 °C": "unlimited growth, with solid C favoured"}}, "one_simulated_cycle": {"about": "Cycle 3 of rev-vdW-DF2's simulation at 300 °C, on each nm². Only the largest amounts are given.", "doses": [{"dose": "Rh(CH2CHCH2)3", "gases_given_off_less_taken_up": {"H2(g)": 3.0, "Rh(CH2CHCH2)3(g)": -0.58, "C2H2(g)": 0.17, "HCN(g)": 0.008}, "left_after_its_purge": {"CCHC*": 4.0, "N*": 3.8, "C2*": 0.068}}, {"dose": "(CH3)2NNH2", "gases_given_off_less_taken_up": {"H2(g)": 29000, "HCN(g)": 19000, "(CH3)2NNH2(g)": -9800, "CH3NCH2(g)": 120, "NH3(g)": 110, "N2(g)": 2.0, "C2H4(g)": 0.098}, "left_after_its_purge": {"N*": 3.8, "C*": 2.5, "CCHC*": 1.5, "CH*": 0.072, "C2*": 0.052}}]}, "simulated_window_up_to_400_°C": {"rev-vdW-DF2": "none", "r²SCAN+rVV10": "none", "optB88-vdW": "none", "RPBE": "325 to 400 °C", "agreement": "The functionals disagree on whether there is one.", "rev-vdW-DF2, if every adsorbate crowds every other": "250 to 400 °C", "what the precursor's own deposition leaves of each window if its carbon can also become graphite with no barrier": {"RPBE": "none"}, "self-limited growth, without the window's other conditions": {"rev-vdW-DF2": "225 to 375 °C", "r²SCAN+rVV10": "275 to 400 °C", "optB88-vdW": "175 and 225 to 275 °C", "RPBE": "325 to 400 °C"}}}